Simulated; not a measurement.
{"formula": "KTlAgCl3", "space_group": "P2_1/m", "property": "Bader charges", "method": {"name": "r²SCAN+rVV10, with Bader's analysis of the density", "program": "our DFT code", "known_error": "In our tests on over 100 crystals, our DFT code's and VASP's mean charges of an element differed by 0.01 e in the median, and by about 0.3 e at most, in perchlorates, where our DFT code's match a calculation with all the electrons."}, "notes": ["Sites are numbered by element in the order of the structure's list, and are given only where an element's atoms differ by 0.05 e or more.", "A Bader charge is not an oxidation state: in a salt it's usually smaller, and in an alloy it also counts how the atoms share the space.", "Our own script averages the atoms' charges, and gives any maximum of the density on a bond between two like atoms of a non-metal or metalloid to those atoms.", "The values leave out spin–orbit coupling.", "The remaining notes are on the crystal's structure and ground state.", "r²SCAN+rVV10 puts Cu's and Ag's filled d levels too high, so such a compound's gap is typically 1 to 2 eV too narrow, and can close."], "values": {"mean_charges_e": {"K": 0.85, "Tl": 0.73, "Ag": 0.52, "Cl": -0.7}, "charges_of_unlike_sites_e": {"Cl1": -0.77, "Cl2": -0.62, "Cl3": -0.71}, "mean_basin_volumes_Å3": {"K": 20.8, "Tl": 30.0, "Ag": 20.2, "Cl": 31.9}}, "structure": {"cell": {"a": 8.988, "b": 4.278, "c": 9.317, "beta": 95.26}, "sites": [["K", "2e", 0.1361, 0.25, 0.1739], ["Tl", "2e", 0.6603, 0.25, 0.2047], ["Ag", "2e", 0.5713, 0.25, 0.5958], ["Cl", "2e", 0.1087, 0.25, 0.8443], ["Cl", "2e", 0.2892, 0.25, 0.491], ["Cl", "2e", 0.6202, 0.25, 0.8689]], "relaxed_in": "r²SCAN+rVV10", "starting_structure": "a calculated one from the Alexandria database"}, "ground_state": {"method": "r²SCAN+rVV10", "program": "our DFT code", "energy_above_hull_meV_per_atom": 49, "magnetic_order": "none"}, "notes_on_the_results": {"notes": ["The basins leave out 7% of the cell, where the density is under 0.001 electrons per bohr³."]}, "run_times": {"this_property": ["Our DFT code, r²SCAN+rVV10 single point with Bader charges (12 atoms, 108 k-points): 15 s on 16 vCPUs (Intel Xeon)."]}}